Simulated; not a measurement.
{"formula": "Cs2TlMn2Cl7", "space_group": "I4/mmm", "property": "refractive index and optical absorption", "method": {"name": "r²SCAN+U+rVV10 by independent particles, moved to HSE06's gap, without excitons, local fields, phonons or spin–orbit coupling", "program": "dft", "known_error": "We have no test on magnets, and in our tests on 54 other crystals with direct gaps over 1.2 eV, it missed the refractive index measured below the gap by 3% on average."}, "notes": ["In a magnet one shift for all transitions is crude, and those within an ion's own shell, which colour many such crystals, are missing. If p, d or f levels of Tl form a band edge, spin–orbit coupling mixes them, which can brighten a weak or forbidden transition, though not one that parity forbids.", "Spin–orbit coupling, which is left out, narrows the band gap by an estimated 0.37 eV, and may move the onsets by as much.", "The onsets share the error of HSE06's gap. In our tests on 44 magnetic insulators of 3d metals, HSE06 missed the measured gap, mostly an edge of absorption, by 0.7 eV on average, and was usually too wide.", "The remaining notes are on the crystal's structure and ground state.", "In our tests on five chlorides and bromides, the gap in r²SCAN with a U was up to 1.5 eV too narrow.", "With spin–orbit coupling a gap in r²SCAN+U+rVV10 is usually too narrow, so it needn't be nearer the real one than the gap without.", "r²SCAN+U+rVV10 can choose the wrong magnetic order, or give one to a crystal that really has none."], "values": {"refractive_index_at_long_wavelengths": 1.8, "electronic_permittivity": 3.25, "refractive_index_at_589_nm": 1.84, "refractive_index_at_589_nm_by_polarisation": {"across c": 1.84, "along c": 1.83}, "birefringence_at_long_wavelengths": 0.001, "birefringence_at_589_nm": 0.002, "abbe_number": 35, "onset_of_direct_absorption_at_1_per_μm_eV": 5.52, "onset_above_band_gap_eV": 0.07, "onset_of_direct_absorption_at_10_per_μm_eV": 5.71, "direct_absorption_at_589_nm_per_μm": 0, "efficiency_of_an_ideal_solar_cell_0.5_μm_thick_by_direct_absorption_percent": 0.0}, "structure": {"cell": {"a": 5.053, "c": 26.654}, "sites": [["Cs", "4e", 0, 0, 0.1816], ["Tl", "2a", 0, 0, 0], ["Mn", "4e", 0, 0, 0.4056], ["Cl", "2b", 0, 0, 0.5], ["Cl", "4e", 0, 0, 0.3115], ["Cl", "8g", 0, 0.5, 0.0902]], "relaxed_in": "r²SCAN+U+rVV10 (U = 1.7 eV on Mn)", "starting_structure": "a calculated one from the Alexandria database"}, "ground_state": {"method": "r²SCAN+U+rVV10", "program": "dft", "energy_above_hull_meV_per_atom": 24, "magnetic_order": "antiferromagnetic"}, "notes_on_the_results": {"notes": ["Every transition is moved up by 0.77 eV, which makes the least direct gap 5.50 eV, as in HSE06. The band gap in HSE06 is 5.45 eV, and without phonons nothing is absorbed between the two.", "The transition across r²SCAN+U+rVV10's least direct gap is weak: its Kane energy 2|p|²/m is 0.15 eV, as a mean over polarisations (0.00 across c and 0.44 along c). The first transition at that point whose mean Kane energy is 1 eV or more lies 0.95 eV higher.", "The polarisations' onsets lie close together: their spread, from where one reaches 1 per μm to where all do, is 0.08 eV.", "Up to 13 eV, the mean ε₂, smoothed by 0.1 eV, has peaks of 0.77 at 5.8 eV, 5.7 at 6.9 eV and 3.3 at 9.9 eV."]}, "run_times": {"this_property": ["HSE06 single point with band energies (24 atoms, 15 k-points, bands at 9 k-points, spin-polarised): 79 s on 32 vCPUs (Intel Xeon).", "r²SCAN+U+rVV10 single point with independent-particle optics (24 atoms, 64 k-points, 32-point k-mesh for the optics, 251 bands, k·p interpolation between the k-points, spin-polarised): 3.0 min on 16 vCPUs (Intel Xeon).", "r²SCAN+U+rVV10 single point with independent-particle optics (24 atoms, 64 k-points, 1 k-point for the optics, 87 empty bands, spin-polarised): 70 s on 16 vCPUs (AMD EPYC).", "Together these used 1.8 vCPU-hours."]}}